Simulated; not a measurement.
{"formula": "Y2ZnS4", "space_group": "Pnma", "property": "lattice thermal conductivity", "of": {"temperature_K": 600}, "method": {"name": "the phonons' Boltzmann equation with three-phonon, four-phonon and isotope scattering, and wave-like tunnelling between branches, on forces from r²SCAN", "program": "The DFT code, phono3py 4.13 and FourPhonon 1.3, with our own scripts for the force constants", "known_error": "In our test of r²SCAN near 300 K on 7 crystals with such strongly damped phonons, it was typically a factor of 1.4 from the measured value, and mostly too low."}, "notes": ["The crystal is taken as perfectly ordered, and any mixing of its elements on one kind of site, as in a solid solution, would usually lower the conductivity, and greatly if their masses differ widely.", "The conductivity is a mean over directions, for the perfect lattice as it is at 0 K, whether or not that survives to this temperature.", "The force constants were fitted to the forces in 50 randomly displaced supercells, with Born charges found by perturbation theory with r²SCAN.", "The strongest bonds set the cubic forces' share, which says little of a loosely held atom.", "The carriers' medians are weighted by the heat that each mode carries, and that of the free path needn't be the product of the other two. These medians follow whichever modes still carry the heat, so more scattering can raise them.", "Branches are counted from the lowest at each wavevector.", "The phonons' mesh has 189 wavevectors, and a listed mode's share of the heat is that of all its equivalent wavevectors together. The modes nearest Γ also stand for the longer waves that the mesh misses, so their shares, and those of the lowest frequencies, depend on the mesh.", "Tunnelling between branches is in the conductivity, and is left out of the shares of the heat and of the medians.", "The grains' walls are taken to scatter every phonon. The values by axis within one grain have the bulk crystal's tunnelling.", "An element's sites are numbered in the order in which the structure lists them.", "Wavevectors q are in the reciprocal axes of the conventional cell.", "The remaining notes are on the crystal's structure and ground state.", "The gap in r²SCAN is typically 20 to 30% too narrow, by our tests."], "caution": "Some of these results are doubtful; see the notes after them.", "values": {"conductivity_W_per_m_K": 2.2, "conductivity_by_axis_W_per_m_K": {"a": 1.8, "b": 2.5, "c": 2.4}, "isotopically_pure_conductivity_W_per_m_K": 2.2, "conductivity_in_100_nm_grains_W_per_m_K": 1.5, "conductivity_by_axis_within_one_100_nm_grain_W_per_m_K": {"a": 1.3, "b": 1.7, "c": 1.6}, "frequency_below_which_heat_is_carried_in_100_nm_grains_cm-1": {"50%": 50, "90%": 137}, "percent_of_heat_by_the_lowest_three_branches_in_100_nm_grains": 56, "lattice_thermal_diffusivity_mm2_per_s": 1.3, "isochoric_heat_capacity_MJ_per_m3_K": 1.69, "heat_carriers": {"median_free_path_nm": 44, "median_speed_km_per_s": 2.5, "median_lifetime_ps": 13, "percent_of_heat_capacity_that_carries_half_the_heat": 0.41}, "frequency_below_which_heat_is_carried_cm-1": {"50%": 39, "90%": 108}, "percent_of_heat_by_frequency_cm-1": {"0 to 20": 9, "20 to 40": 42, "40 to 60": 26, "60 to 80": 8, "80 to 100": 3, "100 to 120": 3, "120 to 140": 2, "140 to 160": 2, "over 160": 5}, "percent_of_heat_by_branch": {"1": 24, "2": 28, "3": 16, "4": 4, "5": 8, "6": 1, "7 to 84": 20}, "modes_that_carry_the_most_heat": [{"branch": 3, "at": "q = (0, 0, 1/9)", "equivalent_wavevectors": 2, "frequency_cm-1": 34, "speed_km_per_s": 5.7, "lifetime_ps": 32, "percent_of_heat": 5.3}, {"branch": 3, "at": "q = (0, 1/7, 0)", "equivalent_wavevectors": 2, "frequency_cm-1": 33, "speed_km_per_s": 5.2, "lifetime_ps": 32, "percent_of_heat": 4.7}, {"branch": 2, "at": "q = (0, 1/7, 1/9)", "equivalent_wavevectors": 4, "frequency_cm-1": 25, "speed_km_per_s": 2.8, "lifetime_ps": 57, "percent_of_heat": 4.2}, {"branch": 2, "at": "q = (1/3, 1/7, 1/9)", "equivalent_wavevectors": 8, "frequency_cm-1": 33, "speed_km_per_s": 2.5, "lifetime_ps": 25, "percent_of_heat": 3.3}, {"branch": 5, "at": "q = (1/3, 1/7, 0)", "equivalent_wavevectors": 4, "frequency_cm-1": 52, "speed_km_per_s": 4.5, "lifetime_ps": 13, "percent_of_heat": 3.2}, {"branch": 1, "at": "q = (0, 1/7, 0)", "equivalent_wavevectors": 2, "frequency_cm-1": 17, "speed_km_per_s": 2.7, "lifetime_ps": 75, "percent_of_heat": 3.0}, {"branch": 2, "at": "q = (0, 0, 1/9)", "equivalent_wavevectors": 2, "frequency_cm-1": 17, "speed_km_per_s": 2.8, "lifetime_ps": 67, "percent_of_heat": 2.8}, {"branch": 2, "at": "q = (1/3, 0, 1/9)", "equivalent_wavevectors": 4, "frequency_cm-1": 28, "speed_km_per_s": 2.5, "lifetime_ps": 34, "percent_of_heat": 2.7}], "heat_capacity_weighted_anharmonic_linewidth_percent_of_frequency": 4.2, "cubic_forces_at_classical_thermal_displacements_percent_of_harmonic": 28, "four_phonon_percent_of_heat_carrying_phonons_scattering": 13, "tunnelling_percent_of_conductivity": 14}, "structure": {"cell": {"a": 13.518, "b": 7.892, "c": 6.306}, "sites": [["Y", "4a", 0, 0, 0], ["Y", "4c", 0.2336, 0.25, 0.4947], ["Zn", "4c", 0.4081, 0.25, 0.912], ["S", "4c", 0.0687, 0.25, 0.7414], ["S", "4c", 0.4096, 0.25, 0.2738], ["S", "8d", 0.1679, 0.5158, 0.2463]], "relaxed_in": "r²SCAN", "starting_structure": "a calculated one from the Materials Project"}, "ground_state": {"method": "r²SCAN", "program": "dft", "energy_above_hull_meV_per_atom": 17, "magnetic_order": "none"}, "notes_on_the_results": {"notes": ["The conductivity would be 13% higher without four-phonon scattering, and unchanged in the relaxation-time approximation.", "Our own correction for the longest sound waves, which phono3py's mesh samples poorly, gives 16% of the conductivity.", "Tunnelling isn't calculated again for the mean values without four-phonon scattering, with one isotope of each element and in grains, but is held at 0.32 W/(m K).", "By the fitted force constants, the lowest optical mode at Γ is 47 cm⁻¹, with 60% of its kinetic energy on Y (55% on Y1), 30% on S (18% on S1) and 10% on Zn; and the lowest mode of the waves that double the cell, at q = (1/2, 0, 0), is 32 cm⁻¹, moving the atoms mostly along b, with 49% of its kinetic energy on Y (26% on Y1 and 23% on Y2), 33% on S (16% on S3) and 18% on Zn. Under 40 cm⁻¹ the fit can be off by tens of cm⁻¹, and can hide a weak instability.", "At 600 K its phonons are strongly damped. Heat then also shifts their frequencies, which is left out, and can change the value by a third or more.", "A separate calculation of its harmonic spectrum, by frozen waves, found no imaginary mode at its own wavevectors.", "The remaining notes are on the crystal's structure and ground state.", "Learned potentials relaxed some other structures of this formula and put them higher, and DFT didn't calculate them, so one may still be lower."]}, "run_times": {"this_property": ["Drawing of randomly displaced supercells: 2 s on 4 vCPUs (AMD EPYC).", "r²SCAN single point, 54 runs: from 13 s (84 atoms, 3 k-points) to 80 s (140 atoms, 2×2×2 k-mesh) on 16 vCPUs, summing to 25 min.", "r²SCAN DFPT permittivity and Born charges with their ground state (28 atoms, 24 k-points, further k-points of its own for the field's response): 3.4 min on 16 vCPUs (AMD EPYC).", "phono3py and FourPhonon, phonon Boltzmann transport with three-phonon scattering and randomly sampled four-phonon processes, after a fit of force constants to given forces (28 atoms, 189 three-phonon q-points): 8.3 min on 16 vCPUs (Intel Xeon).", "Together these used 9.7 vCPU-hours."]}}